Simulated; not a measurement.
{"material": "amorphous GeO₂", "defect": "As in place of Ge", "method": "These results are calculated by density functional theory, in the hybrid HSE06 unless a key names another functional. The film is modelled by 6 periodic cells, with no surface, which were chosen from 11 for a low energy and a wide gap. First the learned potential PET-MAD-S 1.6 quenched them from the melt at about 60 K/ps, with springs to keep hot anions from pairing. r²SCAN then aged each by keeping whichever of over 100 local disturbances lowered it, and r²SCAN+rVV10 relaxed it to zero stress. Plain r²SCAN then relaxed its atoms once more. Each site is a random Ge atom of a cell. The film only relaxes about the defect, and isn't melted or annealed with it, so an impurity that was there during growth may be bonded otherwise. Our plane-wave PAW DFT code relaxed each charge at fixed volume and spin, first in r²SCAN (500 eV) from distorted starts and from the neighbouring charges' structures, and then in HSE06 (450 eV) from the best of those, at the k-point (¼, ¼, ¼), with Γ too for the band edges. Spin–orbit coupling and zero-point motion are left out. Charged cells have Kumagai and Oba's correction, and vertical levels that of Gake et al., both in our own code, with the film's dielectric constants from perturbation theory in r²SCAN, at Γ in one to three of its cells.", "known_error": "In our tests, mostly on vacancies, H and main-group guests in oxides and nitrides, a site's thermodynamic level in HSE06 moved by 0.05 eV in VASP at the same structures (root mean square), by 0.2 in a cell four times as large, and by 0.2 with 60% more starts, which moved a mean of six sites by 0.1. Most hardly moved, and a few by 1 eV or more. Those starts moved HSE06's vertical levels by 0.4 eV, and formation energies in both HSE06 and r²SCAN by 0.2, apart from two sites in Si₃N₄. Where we compared them, HSE06's gaps of such cells lay from about 1.5 eV under measured ones (SiO₂ and AlN) to about 1 over (Nb₂O₅), so whether a level near an edge is in a real film's gap isn't settled.", "check_against_measurements": "In HSE06, eleven vertical levels in amorphous oxides were 0.9 eV from measured absorption, photoemission and detrapping energies (root mean square), which misses our bar of 0.6, though an absorption also has the attraction that these leave out. The error in a change was 1.2 eV, against 2.1 for predicting none. HSE06's thermodynamic levels in two silicate glasses failed against redox potentials in melts: under 80% of pairs were in order, and changes were worse than predicting none. A melt compensates each charge and these cells don't, and the errors follow the defect's charge, by about 1 eV for each unit.", "definitions": "A level is the Fermi level at which two relaxed charges are equal in energy, whatever barrier lies between them. A vertical level keeps the atoms of its first charge, and has no attraction between electron and hole. Each method's edges are its own highest filled and lowest empty levels of the same cell with nothing added. They can be tail states, and they and the film's own traps can lie on the miscoordinated atoms that a fast quench leaves. U is the level at which a charge gains an electron less that at which it loses one. It is given only at sites where every carrier is on or beside the defect, and the spin on the As changes in both steps with no bond between anions made or broken, so its mean needn't be the difference of the mean levels. A carrier counts as spread if under about half of it lies in a sphere of 15 atoms' volume. So small a cell can't hold a shallow, hydrogen-like state. A state with no unpaired electron is spin-restricted. Each method has its own state of each charge, which is the lowest that it found, except that one with a spread carrier has to be 0.7 eV lower to count, and one with a carrier trapped elsewhere 0.5 eV. Charges that weren't tried can be lower, as the film itself can trap further carriers. A bond is any contact within 0.45 Å of the covalent radii's sum that no third atom bridges at over 80°. Formation energies have the Fermi level at the method's own valence edge, and exchange atoms with black As and Ge. They leave out what the glass itself gained, where undoing the defect shows a gain. If the As held all the change, its formal valence would be the charge plus 4. An atom's spin or share is that in its Voronoi cell.", "charges_tried": ["+1", "0", "−1"], "site": "4 of 6", "place_angstrom": [6.89, 10.37, 10.67], "bonds_of_the_Ge_that_was_there_in_r2scan": "O at 1.74, O at 1.74, O at 1.75, O at 1.75 Å", "the_host_cells_atoms_by_number_of_bonds_in_r2scan": {"Ge": {"4": 35, "5": 1}, "O": {"2": 71, "3": 1}}, "structure_before_relaxing_made_from_the_r2scan_host": {"lattice_angstrom": [[11.869, 0.055, -0.05], [0.055, 12.059, -0.165], [-0.05, -0.165, 12.231]], "positions_angstrom": {"Ge1": [2.55, 2.88, 2.69], "Ge2": [0.16, 8.13, 9.55], "Ge3": [2.22, 9.86, 6.77], "Ge4": [2.23, 8.12, 4.3], "Ge5": [9.19, 2.96, 6.04], "Ge6": [11.21, 7.44, 3.66], "Ge7": [11.16, 3.97, 8.07], "Ge8": [5.9, 1.23, 11.0], "Ge9": [8.82, 8.25, 9.52], "Ge10": [4.68, 5.85, 8.45], "Ge11": [6.5, 4.24, 6.69], "Ge12": [1.86, 4.73, -0.04], "Ge13": [11.54, 9.73, 1.49], "Ge14": [11.7, 7.22, 0.14], "Ge15": [7.9, 3.45, 0.23], "Ge16": [6.11, 8.48, 0.77], "Ge17": [5.13, 2.55, 4.39], "Ge18": [2.1, 11.96, 1.6], "Ge19": [2.7, 9.53, 9.87], "Ge20": [6.92, 7.27, 6.94], "Ge21": [1.34, 5.29, 4.46], "Ge22": [8.05, 2.07, 3.3], "Ge23": [4.08, 11.91, 5.46], "Ge24": [1.48, 6.04, 7.77], "Ge25": [4.33, 10.14, 2.8], "Ge26": [8.66, 8.74, 4.87], "Ge27": [9.0, 0.45, 7.82], "Ge28": [9.6, 11.22, 3.54], "Ge29": [2.97, 0.39, 11.22], "Ge30": [4.07, 6.73, 11.26], "Ge31": [6.05, 11.85, 8.08], "Ge32": [10.84, 10.35, 6.32], "Ge33": [8.56, 6.64, -0.04], "Ge34": [0.94, 2.29, 9.94], "Ge35": [9.85, 2.2, 10.27], "O36": [4.37, 1.22, 11.84], "O37": [3.28, 5.21, 11.53], "O38": [9.49, 7.68, 3.72], "O39": [2.87, 8.48, 5.87], "O40": [5.21, 7.05, 7.27], "O41": [9.08, 0.69, 3.06], "O42": [11.48, 9.03, -0.09], "O43": [8.48, 9.67, 10.5], "O44": [2.34, 1.27, 9.86], "O45": [1.59, 5.37, 6.18], "O46": [4.82, 11.51, 6.96], "O47": [8.25, 10.3, 4.19], "O48": [10.06, 11.11, 7.69], "O49": [2.01, 1.22, 2.9], "O50": [0.86, 10.82, 2.06], "O51": [10.17, 6.46, 0.57], "O52": [7.54, 5.65, 6.63], "O53": [7.71, 5.16, 0.26], "O54": [5.86, 9.32, 11.59], "O55": [7.14, 8.13, 5.43], "O56": [6.97, 11.96, 11.39], "O57": [2.97, 5.57, 8.55], "O58": [11.41, 1.43, 10.43], "O59": [11.81, 8.03, 2.08], "O60": [10.42, 8.44, 8.9], "O61": [5.25, 6.39, 10.01], "O62": [7.65, 2.96, 6.9], "O63": [6.16, 10.44, 9.09], "O64": [4.88, 11.04, 4.17], "O65": [0.99, 5.97, 0.82], "O66": [6.55, 1.58, 4.04], "O67": [5.6, 1.16, 9.27], "O68": [3.53, 10.83, 10.68], "O69": [0.2, 6.82, 10.7], "O70": [10.42, 4.11, 6.49], "O71": [7.63, 2.86, 1.83], "O72": [0.49, 8.37, 4.62], "O73": [2.22, 3.44, 1.09], "O74": [8.57, 6.8, 10.47], "O75": [0.52, 10.03, 7.06], "O76": [4.27, 3.02, 2.95], "O77": [3.05, 8.03, 10.7], "O78": [5.58, 4.02, 5.22], "O79": [4.06, 1.57, 5.38], "O80": [1.22, 7.71, 8.17], "O81": [4.9, 7.24, 0.55], "O82": [5.77, 9.34, 2.24], "O83": [9.91, 8.88, 6.08], "O84": [9.36, 2.65, 11.87], "O85": [0.59, 2.75, 8.27], "O86": [3.69, 11.22, 1.59], "O87": [1.74, 0.5, 0.17], "O88": [1.66, 3.67, 3.96], "O89": [2.48, 11.26, 5.71], "O90": [5.43, 4.32, 8.06], "O91": [10.85, 11.23, 4.78], "O92": [9.81, 1.43, 6.62], "O93": [7.74, 8.15, 8.17], "O94": [8.78, 1.07, 9.45], "O95": [2.99, 9.04, 3.05], "O96": [2.46, 6.46, 3.79], "O97": [8.94, 3.17, 4.34], "O98": [7.73, 7.87, 0.89], "O99": [10.05, 10.32, 2.1], "O100": [0.96, 9.63, 10.01], "O101": [9.92, 3.64, 9.26], "O102": [11.85, 5.51, 8.38], "O103": [7.47, 12.08, 7.09], "O104": [0.98, 3.76, 10.89], "O105": [3.17, 9.77, 8.22], "O106": [11.57, 5.76, 3.92], "O107": [6.6, 2.77, 11.36], "As108": [6.89, 10.37, 10.67]}}, "gap_in_hse06_ev": 5.14, "gap_in_r2scan_ev": 3.87, "levels": [{"charges": "+1/0", "above_valence_edge_in_hse06_ev": 4.06, "below_conduction_edge_in_hse06_ev": 1.07, "above_valence_edge_in_r2scan_ev": 3.1}, {"charges": "0/−1", "above_valence_edge_in_hse06_ev": 3.52, "below_conduction_edge_in_hse06_ev": 1.62, "above_valence_edge_in_r2scan_ev": 2.63}, {"charges": "+1/−1", "above_valence_edge_in_hse06_ev": 3.79, "below_conduction_edge_in_hse06_ev": 1.34, "above_valence_edge_in_r2scan_ev": 2.86}], "vertical_levels": [{"from_charge": "0", "to_charge": "+1", "above_valence_edge_in_hse06_ev": 1.44, "below_conduction_edge_in_hse06_ev": 3.7}, {"from_charge": "0", "to_charge": "−1", "above_valence_edge_in_hse06_ev": 5.26, "below_conduction_edge_in_hse06_ev": -0.13, "notes_on_hse06": ["Here it lies within the conduction band."]}, {"from_charge": "−1", "to_charge": "0", "above_valence_edge_in_hse06_ev": 1.28, "below_conduction_edge_in_hse06_ev": 3.86}], "u_by_charge_in_hse06_ev": {"0": -0.54}, "states_in_hse06": [{"charge": "+1", "unpaired_electrons": 0, "lowest_of_the_charges_tried_at_fermi_levels": "below 3.79 eV", "formation_energy_in_r2scan_ev": -0.25, "correction_included_in_hse06_ev": 0.33, "bonds_of_the_added_As": "O at 1.67, O at 1.68, O at 1.68, O at 1.69 Å", "unpaired_electrons_tried_in_either_method": [0], "starts": {"HSE06": 1, "r²SCAN": 7}, "largest_force_ev_per_angstrom": 0.012}, {"charge": "0", "unpaired_electrons": 1, "carriers": "on or beside the defect", "formation_energy_in_r2scan_ev": 2.85, "bonds_of_the_added_As": "O at 1.74, O at 1.74, O at 1.81, O at 1.84 Å", "atoms_with_most_spin": [{"atom": "As108", "spin": 0.42}, {"atom": "O56", "spin": 0.19, "from_the_added_atom_angstrom": 1.8, "bonds": "Ge at 1.75, As at 1.84 Å"}, {"atom": "O43", "spin": 0.16, "from_the_added_atom_angstrom": 1.8, "bonds": "Ge at 1.75, As at 1.81 Å"}], "unpaired_electrons_tried_in_either_method": [1], "starts": {"HSE06": 1, "r²SCAN": 13}, "largest_force_ev_per_angstrom": 0.007, "relaxed_positions_of_atoms_that_moved_over_0.15_angstrom": {"Ge2": [0.08, 8.06, 9.39], "Ge8": [5.71, 1.43, 11.08], "Ge9": [8.77, 8.13, 9.41], "Ge15": [7.7, 3.57, 0.25], "Ge16": [6.22, 8.69, 0.72], "Ge23": [4.23, 11.81, 5.65], "Ge25": [4.44, 10.14, 2.92], "Ge29": [2.84, 0.27, 11.27], "Ge31": [6.17, 11.98, 8.23], "O36": [4.15, 1.24, 11.83], "O37": [3.44, 5.27, 11.73], "O42": [11.75, 9.01, -0.06], "O43": [8.65, 9.48, 10.51], "O44": [2.14, 1.06, 9.89], "O46": [4.95, 11.4, 7.17], "O47": [8.29, 10.31, 4.03], "O50": [1.01, 10.64, 2.23], "O52": [7.5, 5.72, 6.48], "O53": [7.65, 5.28, 0.36], "O54": [6.13, 9.69, 11.65], "O56": [6.87, 12.32, 11.6], "O58": [11.36, 1.65, 10.7], "O60": [10.35, 8.24, 8.69], "O63": [6.62, 10.71, 9.34], "O64": [5.0, 10.9, 4.37], "O68": [3.41, 10.72, 10.74], "O69": [0.08, 6.81, 10.59], "O74": [8.48, 6.7, 10.38], "O76": [4.23, 2.87, 3.02], "O79": [4.22, 1.46, 5.52], "O81": [4.96, 7.54, 0.43], "O84": [9.13, 2.75, 11.83], "O85": [0.49, 2.62, 8.32], "O86": [3.76, 11.32, 1.82], "O87": [1.68, 0.32, 0.28], "O89": [2.6, 11.25, 5.83], "O95": [3.16, 8.96, 3.08], "O98": [7.81, 7.99, 0.79], "O99": [10.17, 10.39, 2.0], "O100": [0.84, 9.57, 9.87], "O103": [7.48, 12.27, 7.13], "O104": [1.29, 3.77, 10.79], "O107": [6.29, 3.01, 11.48], "As108": [7.36, 10.68, 10.91]}}, {"charge": "−1", "unpaired_electrons": 0, "carriers": "on or beside the defect", "lowest_of_the_charges_tried_at_fermi_levels": "above 3.79 eV", "formation_energy_in_r2scan_ev": 5.48, "correction_included_in_hse06_ev": 0.29, "bonds_of_the_added_As": "O at 1.77, O at 1.80, O at 1.81 Å", "other_minima": [{"uncorrected_energy_over_this_in_hse06_ev": 0.09, "unpaired_electrons": 0}], "unpaired_electrons_tried_in_either_method": [0, 2], "starts": {"HSE06": 2, "r²SCAN": 19}, "largest_force_ev_per_angstrom": 0.031, "relaxed_positions_of_atoms_that_moved_over_0.15_angstrom": {"Ge2": [0.02, 8.03, 9.3], "Ge7": [11.26, 3.84, 8.0], "Ge8": [5.81, 1.39, 11.14], "Ge9": [8.8, 7.62, 9.38], "Ge13": [11.69, 9.63, 1.55], "Ge14": [11.68, 7.2, -0.04], "Ge15": [7.74, 3.69, 0.18], "Ge16": [6.22, 8.77, 0.76], "Ge17": [5.2, 2.42, 4.46], "Ge18": [2.11, 11.91, 1.8], "Ge19": [2.48, 9.45, 9.87], "Ge20": [6.85, 7.31, 6.78], "Ge22": [8.1, 2.12, 3.16], "Ge23": [4.34, 11.76, 5.76], "Ge25": [4.43, 10.13, 2.99], "Ge26": [8.6, 8.81, 4.74], "Ge28": [9.64, 11.26, 3.34], "Ge29": [2.91, 0.22, 11.33], "Ge30": [4.05, 6.88, 11.24], "Ge31": [6.27, 11.86, 8.35], "Ge32": [10.82, 10.42, 6.19], "Ge33": [8.5, 6.87, -0.35], "O36": [4.27, 1.11, 11.92], "O37": [3.45, 5.36, 11.82], "O41": [9.09, 0.72, 2.85], "O42": [11.94, 8.99, -0.04], "O43": [8.54, 8.37, 10.92], "O44": [2.23, 1.03, 9.95], "O45": [1.75, 5.3, 6.16], "O46": [5.06, 11.27, 7.26], "O47": [8.29, 10.33, 3.95], "O49": [1.82, 1.26, 2.95], "O50": [0.99, 10.68, 2.27], "O51": [10.1, 6.68, 0.39], "O52": [7.49, 5.74, 6.33], "O53": [7.68, 5.38, 0.26], "O54": [6.27, 9.97, 11.91], "O55": [7.07, 8.3, 5.37], "O56": [7.1, 12.42, 11.6], "O58": [11.43, 1.68, 10.73], "O60": [10.28, 8.17, 8.62], "O62": [7.77, 3.08, 6.82], "O63": [6.86, 10.67, 9.47], "O64": [5.03, 10.84, 4.46], "O65": [0.92, 5.93, 0.66], "O68": [3.33, 10.62, 10.83], "O69": [0.04, 6.8, 10.52], "O70": [10.57, 4.06, 6.41], "O71": [7.62, 3.03, 1.8], "O74": [8.62, 6.05, 10.14], "O75": [0.5, 10.05, 6.91], "O76": [4.22, 2.8, 3.07], "O77": [2.81, 7.87, 10.52], "O79": [4.38, 1.41, 5.62], "O80": [1.16, 7.63, 7.99], "O81": [4.78, 7.87, 0.34], "O83": [9.85, 8.99, 5.95], "O84": [9.16, 2.8, 11.78], "O85": [0.61, 2.56, 8.32], "O86": [3.77, 11.38, 1.95], "O87": [1.73, 0.35, 0.33], "O89": [2.67, 11.31, 5.91], "O90": [5.6, 4.42, 8.06], "O91": [10.81, 11.31, 4.65], "O93": [7.63, 8.01, 8.14], "O94": [8.97, 1.03, 9.48], "O98": [7.61, 7.79, 0.93], "O99": [10.18, 10.38, 1.93], "O100": [0.74, 9.56, 9.8], "O101": [9.96, 3.58, 9.12], "O102": [12.01, 5.34, 8.37], "O103": [7.5, 12.29, 7.18], "O104": [1.43, 3.76, 10.77], "O107": [6.29, 3.02, 11.48], "As108": [7.63, 10.77, 11.11]}}]}